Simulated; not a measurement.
{"formula": "BaPr2ZnS5", "space_group": "I4/mcm", "property": "band gap", "method": {"name": "HSE06, without phonons or spin–orbit coupling", "program": "our DFT code", "known_error": "In our tests on six semiconductors with 4f electrons in the core, HSE06's gap was narrower than the measured one, mostly an edge of absorption, by 0.35 eV on average and by up to 0.6."}, "notes": ["Real 4f levels can lie within the gap, and absorb light below it.", "Coordinates of k are in the reciprocal axes of the conventional cell.", "The remaining notes are on the crystal's structure and ground state.", "Pr is calculated as trivalent, with its 4f electrons held in the core, so their moment and levels are left out. Its PAW file is pslibrary's, regenerated with an added f projector that was set by agreement with VASP."], "structure": {"cell": {"a": 7.947, "c": 13.659}, "sites": [["Ba", "4a", 0, 0, 0.25], ["Pr", "8h", 0.1621, 0.6621, 0], ["Zn", "4b", 0, 0.5, 0.25], ["S", "4c", 0, 0, 0], ["S", "16l", 0.1488, 0.6488, 0.3646]], "relaxed_in": "r²SCAN", "starting_structure": "a measured one from the Crystallography Open Database"}, "values": {"band_gap_eV": 2.1, "gap_type": "direct", "valence_top_at": "zone-boundary point k = (0, 0, 1)", "conduction_bottom_at": "zone-boundary point k = (0, 0, 1)", "least_direct_gap_eV": 2.1}, "ground_state": {"method": "r²SCAN", "program": "our DFT code", "energy_above_hull_meV_per_atom": 5, "band_gap_eV": 1.58, "magnetic_order_without_4f_moments": "none"}, "run_times": {"this_property": ["Our DFT code, HSE06 single point with band energies (18 atoms, 3×3×3 k-mesh, bands at 4 k-points): 2.4 min on 16 vCPUs (AMD EPYC)."]}}